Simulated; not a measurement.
{"formula": "BaRhIn3", "space_group": "Pnma", "property": "electric field gradients and quadrupole couplings", "method": {"name": "r²SCAN", "program": "dft", "known_error": "In our tests on 74 crystals, 83 quadrupole couplings of various elements lay typically 10% from the measured ones, and within 25% four times in five, though small ones can be far off."}, "notes": ["The gradients are for atoms at rest. Vzz is the tensor's principal value of largest size. A coupling is the size of eQVzz/h, for the isotope's tabulated quadrupole moment Q (Stone, IAEA, INDC(NDS)-0833, 2021). A site's number counts its element's sites in the structure's order.", "Spin–orbit coupling is left out, which can move the gradients at and beside In. In our tests it moved some heavy elements' by next to nothing, and Bi's in Bi₂Se₃ by over half."], "caution": "Some of these results are doubtful; see the notes after them.", "values": {"sites": {"Ba": {"Vzz_1e21_V_per_m2": 8.93, "asymmetry": 0.0, "isotope": "137Ba", "quadrupole_coupling_size_MHz": 51.0, "highest_NQR_line_MHz": 25.5}, "Rh": {"Vzz_1e21_V_per_m2": 0.51, "asymmetry": 0.9}, "In1": {"Vzz_1e21_V_per_m2": 9.64, "asymmetry": 0.65, "Vzz_axis": "at 62° to its shortest bond (to Rh)", "isotope": "115In", "quadrupole_coupling_size_MHz": 180, "highest_NQR_line_MHz": 28.9}, "In2": {"Vzz_1e21_V_per_m2": 11.3, "asymmetry": 0.17, "Vzz_axis": "along a", "isotope": "115In", "quadrupole_coupling_size_MHz": 212, "highest_NQR_line_MHz": 35.2}, "In3": {"Vzz_1e21_V_per_m2": -23.9, "asymmetry": 0.2, "Vzz_axis": "towards a neighbouring Rh", "isotope": "115In", "quadrupole_coupling_size_MHz": 445, "highest_NQR_line_MHz": 74.0}}}, "structure": {"cell": {"a": 9.206, "b": 4.598, "c": 12.215}, "sites": [["Ba", "4c", 0.1809, 0.25, 0.0022], ["Rh", "4c", 0.1093, 0.25, 0.3566], ["In", "4c", 0.0543, 0.25, 0.5788], ["In", "4c", 0.3607, 0.25, 0.7229], ["In", "4c", 0.3791, 0.25, 0.2729]], "relaxed_in": "r²SCAN", "starting_structure": "a calculated one from the Alexandria database"}, "ground_state": {"method": "r²SCAN", "program": "dft", "energy_above_hull_meV_per_atom": 57, "magnetic_order": "none"}, "notes_on_the_results": {"notes": ["By Löwdin's projections, In1's p orbital along the axis of Vzz holds 0.61 electrons, and the two across it 0.70 each on average; In2's p orbital along the axis of Vzz holds 0.59 electrons, and the two across it 0.71 each on average; In3's p orbital along the axis of Vzz holds 0.77 electrons, and the two across it 0.58 each on average. These counts move charge from anions to cations, so they compare only between sites with like neighbours, and to about 0.03 electron. In our tests an imbalance of under 0.2 electron followed the gradient poorly.", "At Ba and Rh, a coarser mesh of k-points may change the gradient by up to a quarter, or by 0.04 × 10²¹ V/m² where it is small.", "Where the asymmetry is near 1, Vzz's sign and axis say little."]}, "run_times": {"this_property": ["r²SCAN single point with electric field gradients, 2 runs (20 atoms): 17 s (396 k-points) and 26 s (168 k-points) on 16 vCPUs.", "r²SCAN single point (20 atoms, 168 k-points): 40 s on 16 vCPUs (Intel Xeon).", "Together these used 22 vCPU-minutes."]}}